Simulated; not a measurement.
{"formula": "FrWF6", "space_group": "C2/c", "property": "band gap", "method": {"name": "HSE06, without phonons or spin–orbit coupling", "program": "dft", "known_error": "In our one test on a magnet of a 4d or 5d metal HSE06's gap was about 2 eV wider than the measured one, and in 44 magnetic insulators of 3d metals it missed by 0.7 eV on average."}, "notes": ["The least direct gap is taken within one spin.", "HSE06's band edges were sought on its k-mesh, at points where the ground state's bands lie at or near their edges, and where its own levels pointed to a narrower gap. So a place that symmetry doesn't fix is usually taken from those bands, and is only rough.", "Spin–orbit coupling, which is left out, may change this gap.", "An atomic sphere holds only a third to three quarters of a 4d or 5d ion's spin.", "Coordinates of k are in the reciprocal axes of the conventional cell.", "The remaining notes are on the crystal's structure and ground state.", "Nearly all the compounds of Fr from which the hull is built are copies of like elements' compounds, so a missing competing phase is likelier than usual.", "The gap in r²SCAN+U may be too narrow, but a U on Mo or W can also open a gap in a crystal that is really a metal.", "The magnetic orders were compared without spin–orbit coupling, which is strong on W, and can change which is lowest.", "r²SCAN+U can choose the wrong magnetic order, or give one to a crystal that really has none.", "A U can give moments to a compound with one d electron that really has none, as it does the metal SrVO₃, and VO₂, whose ions really pair."], "caution": "The crystal's structure or ground state is in some doubt; see the notes after the results.", "values": {"band_gap_eV": 2.15, "gap_type": "indirect, but nearly direct", "valence_top_at": "zone-boundary point k = (1, 0, 0)", "conduction_bottom_at": "near k = (0, 0.55, 0)", "least_direct_gap_eV": 2.16, "least_direct_gap_at": "near k = (1, 0.38, 0)", "band_gap_with_spin_orbit_eV": null, "sizes_of_the_largest_moments_within_atomic_spheres_μB": {"W": 0.44}}, "structure": {"cell": {"a": 11.404, "b": 5.107, "c": 11.136, "beta": 99.04}, "sites": [["Fr", "4e", 0, 0.1225, 0.25], ["W", "4c", 0.25, 0.25, 0], ["F", "8f", 0.1127, 0.3925, 0.9002], ["F", "8f", 0.1487, 0.0281, 0.5324], ["F", "8f", 0.215, 0.408, 0.144]], "relaxed_in": "r²SCAN+U (U = 3 eV on W)", "starting_structure": "a guess, made by putting other elements into another crystal's structure, with its cell estimated from like compounds, by learned potentials and a fit to DFT's volumes"}, "ground_state": {"method": "r²SCAN+U", "program": "dft", "energy_above_hull_meV_per_atom": 0, "band_gap_eV": 2.11, "band_gap_with_spin_orbit_eV": 2.06, "magnetic_order": "ferromagnetic", "kind_of_order_is_decided_in_this_method": false}, "notes_on_the_results": {"notes": ["Both edges belong to the majority spin.", "HSE06 with spin–orbit coupling isn't set up here for magnets. The change that the coupling makes in r²SCAN+U would leave a gap of 2.10 eV, but what it does to this partly filled shell there needn't hold in HSE06.", "The remaining notes are on the crystal's structure and ground state.", "The magnetic order is undecided, since the lowest states are too close to rank with confidence."]}, "run_times": {"this_property": ["HSE06 single point with band energies, 2 runs (16 atoms, 24 k-points, bands at 5 k-points, spin-polarised): 43 to 51 s each on 32 vCPUs (Intel Xeon).", "PBEsol+U single point, 2 runs (16 atoms, 9 k-points, spin-polarised): 19 to 30 s each on 4 vCPUs (Intel Xeon).", "PBEsol+U search for the lowest filling of the orbitals (16 atoms, 9 k-points, spin-polarised, light settings): 2.5 min on 4 vCPUs (Intel Xeon).", "Together these used 63 vCPU-minutes."]}}